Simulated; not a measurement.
{"formula": "MnAgAuGa", "space_group": "P-4m2", "property": "magnetocrystalline anisotropy and orbital moments", "method": {"name": "r²SCAN with spin–orbit coupling, in the projected form, by second variation, summed by tetrahedra, without the spins' canting", "program": "dft", "known_error": "On 20 ferromagnetic metals in our tests, given their measured structures and orders, it had the measured easy direction for 16 and the anisotropy constant within a factor of two for 10, but another order can reverse its sign. r²SCAN has no unique form for spins that can tilt. On 60 random magnets with small cells, in the DFT code but with smearing, older PAW data and coarser k-meshes, the spin–orbit part in its multicollinear form, which we trust less, differed from the projected form's by a median of 21%, and had the other sign for 6."}, "notes": ["In the calculated order, spins are opposed in all of the Mn–Mn pairs at 4.43 Å and in none at 4.49 Å. The real crystal's pattern can be another.", "With so heavy an element, second variation can be a third off a self-consistent result.", "An element's sites are numbered as they come in the structure.", "The remaining notes are on the crystal's structure and ground state.", "r²SCAN can give a metal moments that are too large, or that the real one lacks, and can choose the wrong order."], "caution": "The crystal's structure or ground state is in some doubt; see the notes after the results.", "values": {"anisotropy_constant_MJ_per_m3": -1.43, "anisotropy_energy_meV_per_magnetic_atom": -0.58, "easy_plane_at_right_angles_to": "c", "direction_is_clear_of_the_k_point_error": true, "orbital_moments_μB": {"spins along c": {"Mn": 0.006, "Ag2": 0.002, "Au2": 0.019}, "spins along a": {"Mn": 0.005, "Ag2": 0.003, "Au2": 0.024}}}, "structure": {"cell": {"a": 4.677, "c": 5.977}, "sites": [["Mn", "2g", 0, 0.5, 0.2465], ["Ag", "1a", 0, 0, 0], ["Ag", "1c", 0.5, 0.5, 0.5], ["Au", "1b", 0.5, 0.5, 0], ["Au", "1d", 0, 0, 0.5], ["Ga", "2g", 0, 0.5, 0.748]], "relaxed_in": "r²SCAN", "starting_structure": "a calculated one from the Alexandria database"}, "ground_state": {"method": "r²SCAN", "program": "dft", "energy_above_hull_meV_per_atom": 81, "magnetic_order": "antiferromagnetic", "kind_of_order_is_decided_in_this_method": false}, "notes_on_the_results": {"notes": ["Spin–orbit coupling is added to the collinear state by second variation. In r²SCAN the spin moments within atomic spheres are Mn ±4.17, Au2 ±0.06 μB.", "The spins lie in the plane at right angles to c. Along c they cost 0.58 meV per magnetic atom more, so K = −1.43 MJ/m³, to within about 0.05 from the k-points and how they are summed.", "In meV per magnetic atom, the energy along a less that along c is made of −0.53 from spin–orbit coupling in second variation with smearing, +0.01 from removing the smearing and −0.06 from the dipolar fields between the atoms (without a sample's shape). Half the change in each element's spin–orbit energy is Mn −0.04, Ag −0.07, Au −0.45, Ga +0.06. That splits what two elements cause together equally between them, and would add up to the first part if second order were exact.", "Orbital moments are means over a site's atoms, projected on orthogonalised (Löwdin) atomic orbitals, in second variation, and positive where parallel to the atom's spin.", "The dipolar part is summed over the spin density of the run without spin–orbit coupling. It leaves out each atom's field on itself, taking an atom to be all the points that lie nearest to it.", "In its projected form, r²SCAN sees the spin density only along the direction that is being tested, so a tilt of the spins away from that direction has no exchange field. Symmetry lets the spins cant when they lie along some of these directions. The projected form leaves out the energy of that canting, which can exceed the whole anisotropy, and reverse its sign.", "The finest k-mesh has 3,888 points. The directions' energies are summed on it by tetrahedra, which have no smearing but converge more slowly with the k-mesh. The density, the spin and orbital moments and the elements' shares have a Gaussian smearing of 0.1 eV. The PAW data and the cutoff, of 528 eV, are the defaults of the DFT code.", "The anisotropy is for 0 K, and includes the dipolar energy. We haven't tested the orbital moments against measurements. The anisotropy belongs to the distorted crystal, and can be quite different in space group F-43m, with which the relaxation began.", "The remaining notes are on the crystal's structure and ground state.", "The crystal's structure is within 0.1 Å of space group I-4m2.", "The crystal's relaxation began in space group F-43m with 4 atoms in the primitive cell, and didn't keep that symmetry.", "The magnetic order is undecided, since the lowest states are too close to rank with confidence.", "Against the structure on which the magnetic orders were first compared, the lowest one's relaxation strains the crystal by up to 6.7%."]}, "run_times": {"this_property": ["r²SCAN single point (16 atoms, 144 k-points, spin-polarised): 34 s on 8 vCPUs (Intel Xeon).", "NumPy and SciPy, dipolar sum over the spin density: 8 s on 8 vCPUs (Intel Xeon).", "r²SCAN single point with force-theorem magnetic anisotropy, continued from the converged state, 2 runs (16 atoms, 144 k-points, spin-polarised): 5.0 min (1,152-point k-mesh for the non-self-consistent bands) and 15 min (3,888-point k-mesh for the non-self-consistent bands) on 8 vCPUs (Intel Xeon).", "Together these used 2.7 vCPU-hours."]}}